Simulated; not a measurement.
{"formula": "ZrFe2", "space_group": "Fd-3m", "property": "relaxed structure and ground state", "method": {"name": "vdW-DF2", "program": "VASP 6.6.1", "in_general": "The crystal is relaxed with density functional theory in VASP, a plane-wave PAW code, using vdW-DF2, a nonlocal van der Waals functional, with spin. DFT starts from a learned potential's guess (PET-MAD or PET-OMat) where that lies near the starting structure, and from the starting structure too where the guess goes far. A few collinear magnetic orders are tried wherever a moment survives, and the relaxation keeps the starting symmetry unless such an order lowers it. All this is at 0 K, for perfectly ordered crystals, without zero-point energy, spin–orbit coupling or a Hubbard U. VASP gives the energies, forces and stresses, and our own optimiser moves the atoms and the cell, with the stress corrected for the finite cutoff.", "caveats": ["This functional's exchange is a GGA's, which makes a magnetic insulator's gap far too narrow, or closes it. In our test rev-vdW-DF2 gave NiCl₂ 1.0 eV, where HSE06 gave 4.2."]}, "notes": ["This functional's exchange is a GGA's, which makes a magnetic insulator's gap far too narrow, or closes it. In our test rev-vdW-DF2 gave NiCl₂ 1.0 eV, where HSE06 gave 4.2."], "values": {"volume_Å3_per_atom": 15.31, "density_g_per_cm3": 7.34, "formation_energy_eV_per_atom": -0.284, "band_gap_eV": 0.0, "magnetic_order": "ferromagnetic", "net_spin_moment_μB_per_formula_unit": 3.05, "largest_atomic_spin_moment_μB": 1.91}, "structure": {"origin_choice": 2, "cell": {"a": 7.163}, "sites": [["Zr", "8a", 0.125, 0.125, 0.125], ["Fe", "16d", 0.5, 0.5, 0.5]], "relaxed_in": "vdW-DF2", "starting_structure": "a measured one from the Crystallography Open Database", "before_relaxation": {"space_group": "Fd-3m", "origin_choice": 2, "cell": {"a": 7.087}, "sites": [["Zr", "8a", 0.125, 0.125, 0.125], ["Fe", "16d", 0.5, 0.5, 0.5]]}}, "measured": ["Measured at an unlisted temperature: a = 7.087 Å (Brückner et al., Physica Status Solidi 23, 475, 1967; COD 1523305). The relaxed volume is 3.2% larger."], "notes_on_the_results": {"notes": ["Relaxed ZrFe₂: space group Fd-3m, 6 atoms in the primitive cell, 15.31 Å³ per atom, 7.34 g/cm³", "Neighbours: Zr has 12 Fe at 2.97 Å and 4 Zr at 3.10 Å. Fe has 6 Fe at 2.53 Å and 6 Zr at 2.97 Å [icosahedron].", "Formation energy: −0.284 eV per atom, from hcp Zr (space group P6_3/mmc) and ferromagnetic bcc Fe (space group Im-3m).", "Magnetism: ferromagnetic, with a net moment of 3.05 μB per formula unit (μ₀M = 0.774 T). The moments within atomic spheres, whose radii are about 0.4 of each atom's shortest bond and so grow with it, are Zr −0.43, Fe 1.91 μB. The opposed moments on Zr are too small to count in the order's name, and over 0.5 μB they would make it ferrimagnetic.", "This is the lowest state found from 12 collinear starts. On the structure relaxed from parallel spins, rougher runs with fewer k-points give the states these energies in meV per Fe, by the share of Fe–Fe pairs that are opposed: parallel, 0; 1/4 at 2.53 Å and half at 4.39 Å, +72; 1/3 at 2.53 Å and 2/3 at 4.39 Å (1.5 μB on Fe), +121; 2/3 at 2.53 Å and 2/3 at 4.39 Å (1.1 μB on Fe), +149. With each relaxed and with the full k-points, the best other state lies 65 meV per Fe higher. The list leaves out further states, from +183 up.", "Band gap (vdW-DF2): none, so it is a metal. The density of states at the Fermi level, averaged over about 0.1 eV, is 0.79 per eV per atom. Its spin polarisation is 11%, in favour of the minority spin."]}, "run_times": {"this_calculation": ["VASP, vdW-DF2 single point, 17 runs: from 34 s (6 atoms, 4×4×4 k-mesh, spin-polarised, light settings) to 8.6 min (12 atoms, 256 k-points, spin-polarised) on 16 vCPUs, summing to 45 min.", "The learned potential PET-OMat, finite-difference Hessian to precondition DFT's relaxation, 3 runs: from 7 s (6 atoms) to 9 s (12 atoms) on 4 vCPUs (Intel Xeon), summing to 23 s.", "VASP, vdW-DF2 relaxation, 3 runs (spin-polarised): from 2.6 min (6 atoms, 6×6×6 k-mesh, 3 steps) to 20 min (12 atoms, 108 k-points, 5 steps) on 16 vCPUs, summing to 27 min.", "VASP, vdW-DF2 single point with band energies (6 atoms, 8×8×8 k-mesh, bands at 68 k-points, spin-polarised): 2.7 min on 16 vCPUs (AMD EPYC).", "Together these used 20 vCPU-hours."]}}